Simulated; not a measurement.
{"material": "amorphous Ba₀.₉Ti₀.₁O₁.₁ on GaN", "family": "amorphous insulators on GaN and silicon carbide", "design": {"channel": "GaN", "host": "Ba", "guest": "Ti", "share": 0.1, "nitrogen": 0}, "what": "one periodic stack of amorphous Ba₀.₉Ti₀.₁O₁.₁ and GaN(0001), with two interfaces", "formula": "Ba41Ga120Ti5H18N120O60", "method": "Quenched from the melt with the learned potential PET-MAD, and partly relaxed in r²SCAN with the channel's inner planes held. The barriers use this stack's line-up, HSE06 edges for the channel, and dielectric-dependent PBE0 edges for the vibrating glass. The channel is two mirrored halves, whose backs are capped with hydrogen and face each other across a gap.", "check_against_measurements": {"summary": "Barriers for holes were compared with 18 photoemission values from three groups, mostly of simple oxides on GaN. A change of insulator within one group's values was 0.63 eV off, against 1.03 eV for predicting no change, but among the metal oxides alone it was hardly better than predicting no change. Barriers for electrons failed the same check (1.6 eV off, no better than no change), and oxynitrides, the interface's own dipole and the other properties are unchecked.", "properties": {"barrier for holes": {"bar": "missed, with an error in a change of 0.63 eV, where 0.5 was allowed and predicting no change gives 1.03", "least_change_taken_as_resolved": "0.65 eV"}}, "failed": {"barrier for electrons": "an error in a change of 1.63 eV, against a bar of 0.50 and 1.60 for predicting no change"}}, "known_limit": "Against 12 measured cases on GaN and SiC, ten of this method's conduction edges were within about 0.8 eV, as often high as low. MgO's was about 3 eV too low, and that of an oxide of Al and Ti 1.5 eV too high. So a change in the barrier for electrons between insulators was no better than predicting none.", "caveats": ["By our own rule, a cell is partly crystallised if its cations' strongest Bragg peak is over half a perfect crystal's. Glassy ones have 0.15 to 0.4 of it, and some lie between.", "The hybrid's gaps of these glasses can miss those of real films by about 2 eV either way. Silica's is 9.9 eV against a measured 8.9 (Afanas'ev and Stesmans, 2000), and MgO's barriers on GaN are 2.3 eV for holes and 0.1 for electrons, against a measured 1.2 and 2.8 (Supardan and colleagues, 2019)."], "quench_ps": 13.8, "partly_crystallised": false, "strongest_bragg_peak_of_the_cations": 0.263, "barriers_ev": {"electrons": 1.103, "holes": -0.093}, "r2scan_gap_at_one_k_point_ev": 1.175, "largest_force_left_ev_angstrom": 0.186, "structure_from_learned_potential": {"lattice_angstrom": [[9.567, 5.524, 0.0], [-9.567, 5.524, 0.0], [0.0, 0.0, 54.55]], "sites_fractional": [["Ga", 0.9859, 0.5147, 0.5137], ["Ga", 0.173, 0.8383, 0.516], ["Ga", 0.0047, 0.0036, 0.517], ["Ga", 0.163, 0.3434, 0.5174], ["Ga", 0.3382, 0.6746, 0.5178], ["Ga", 0.3299, 0.1677, 0.5077], ["Ga", 0.4993, 0.4975, 0.518], ["Ga", 0.67, 0.8446, 0.5177], ["Ga", 0.509, 0.0194, 0.5131], ["Ga", 0.6499, 0.3092, 0.5122], ["Ga", 0.8389, 0.6555, 0.5148], ["Ga", 0.841, 0.1706, 0.5056], ["N", 0.1663, 0.6682, 0.5037], ["N", 0.3359, 0.0041, 0.5013], ["N", 0.1649, 0.1741, 0.5034], ["N", 0.3356, 0.5042, 0.5047], ["N", 0.5024, 0.8436, 0.5041], ["N", 0.4975, 0.3341, 0.502], ["N", 0.6706, 0.67, 0.5064], ["N", 0.84, 0.002, 0.5025], ["N", 0.6747, 0.1648, 0.4983], ["N", 0.8114, 0.4828, 0.5004], ["N", 0.001, 0.8334, 0.504], ["N", 0.0005, 0.3474, 0.503], ["Ga", 0.1682, 0.6675, 0.4675], ["Ga", 0.333, 0.9983, 0.4656], ["Ga", 0.164, 0.1675, 0.4667], ["Ga", 0.3343, 0.5012, 0.4683], ["Ga", 0.5002, 0.8339, 0.4678], ["Ga", 0.5013, 0.336, 0.4659], ["Ga", 0.667, 0.6668, 0.4685], ["Ga", 0.8334, 0.9965, 0.4663], ["Ga", 0.666, 0.1664, 0.4638], ["Ga", 0.8311, 0.4983, 0.4656], ["Ga", 0.0005, 0.8334, 0.4677], ["Ga", 0.0032, 0.3381, 0.4662], ["N", 0.0, 0.5, 0.455], ["N", 0.1667, 0.8333, 0.455], ["N", 0.0, 0.0, 0.455], ["N", 0.1667, 0.3333, 0.455], ["N", 0.3333, 0.6667, 0.455], ["N", 0.3333, 0.1667, 0.455], ["N", 0.5, 0.5, 0.455], ["N", 0.6667, 0.8333, 0.455], ["N", 0.5, 0.0, 0.455], ["N", 0.6667, 0.3333, 0.455], ["N", 0.8333, 0.6667, 0.455], ["N", 0.8333, 0.1667, 0.455], ["Ga", 0.0, 0.5, 0.4191], ["Ga", 0.1667, 0.8333, 0.4191], ["Ga", 0.0, 0.0, 0.4191], ["Ga", 0.1667, 0.3333, 0.4191], ["Ga", 0.3333, 0.6667, 0.4191], ["Ga", 0.3333, 0.1667, 0.4191], ["Ga", 0.5, 0.5, 0.4191], ["Ga", 0.6667, 0.8333, 0.4191], ["Ga", 0.5, 0.0, 0.4191], ["Ga", 0.6667, 0.3333, 0.4191], ["Ga", 0.8333, 0.6667, 0.4191], ["Ga", 0.8333, 0.1667, 0.4191], ["N", 0.1667, 0.6667, 0.4074], ["N", 0.3333, 1.0, 0.4074], ["N", 0.1667, 0.1667, 0.4074], ["N", 0.3333, 0.5, 0.4074], ["N", 0.5, 0.8333, 0.4074], ["N", 0.5, 0.3333, 0.4074], ["N", 0.6667, 0.6667, 0.4074], ["N", 0.8333, 1.0, 0.4074], ["N", 0.6667, 0.1667, 0.4074], ["N", 0.8333, 0.5, 0.4074], ["N", 0.0, 0.8333, 0.4074], ["N", 1.0, 0.3333, 0.4074], ["Ga", 0.1667, 0.6667, 0.3715], ["Ga", 0.3333, 1.0, 0.3715], ["Ga", 0.1667, 0.1667, 0.3715], ["Ga", 0.3333, 0.5, 0.3715], ["Ga", 0.5, 0.8333, 0.3715], ["Ga", 0.5, 0.3333, 0.3715], ["Ga", 0.6667, 0.6667, 0.3715], ["Ga", 0.8333, 1.0, 0.3715], ["Ga", 0.6667, 0.1667, 0.3715], ["Ga", 0.8333, 0.5, 0.3715], ["Ga", 0.0, 0.8333, 0.3715], ["Ga", 1.0, 0.3333, 0.3715], ["N", 0.0, 0.5, 0.3598], ["N", 0.1667, 0.8333, 0.3598], ["N", 0.0, 0.0, 0.3598], ["N", 0.1667, 0.3333, 0.3598], ["N", 0.3333, 0.6667, 0.3598], ["N", 0.3333, 0.1667, 0.3598], ["N", 0.5, 0.5, 0.3598], ["N", 0.6667, 0.8333, 0.3598], ["N", 0.5, 0.0, 0.3598], ["N", 0.6667, 0.3333, 0.3598], ["N", 0.8333, 0.6667, 0.3598], ["N", 0.8333, 0.1667, 0.3598], ["Ga", 0.0, 0.5, 0.3239], ["Ga", 0.1667, 0.8333, 0.3239], ["Ga", 0.0, 0.0, 0.3239], ["Ga", 0.1667, 0.3333, 0.3239], ["Ga", 0.3333, 0.6667, 0.3239], ["Ga", 0.3333, 0.1667, 0.3239], ["Ga", 0.5, 0.5, 0.3239], ["Ga", 0.6667, 0.8333, 0.3239], ["Ga", 0.5, 0.0, 0.3239], ["Ga", 0.6667, 0.3333, 0.3239], ["Ga", 0.8333, 0.6667, 0.3239], ["Ga", 0.8333, 0.1667, 0.3239], ["N", 0.1667, 0.6667, 0.3122], ["N", 0.3333, 1.0, 0.3122], ["N", 0.1667, 0.1667, 0.3122], ["N", 0.3333, 0.5, 0.3122], ["N", 0.5, 0.8333, 0.3122], ["N", 0.5, 0.3333, 0.3122], ["N", 0.6667, 0.6667, 0.3122], ["N", 0.8333, 1.0, 0.3122], ["N", 0.6667, 0.1667, 0.3122], ["N", 0.8333, 0.5, 0.3122], ["N", 0.0, 0.8333, 0.3122], ["N", 1.0, 0.3333, 0.3122], ["H", 0.3333, 1.0, 0.2935], ["H", 0.1667, 0.1667, 0.2935], ["H", 0.3333, 0.5, 0.2935], ["H", 0.5, 0.8333, 0.2935], ["H", 0.6667, 0.6667, 0.2935], ["H", 0.6667, 0.1667, 0.2935], ["H", 0.8333, 0.5, 0.2935], ["H", 0.0, 0.8333, 0.2935], ["H", 1.0, 0.3333, 0.2935], ["Ga", 0.9985, 0.4987, 0.997], ["Ga", 0.1611, 0.8342, 0.998], ["Ga", 0.9787, 0.9778, 0.999], ["Ga", 0.1691, 0.3299, 0.9962], ["Ga", 0.3369, 0.672, 0.9955], ["Ga", 0.3274, 0.1593, 0.0049], ["Ga", 0.5014, 0.5022, 0.998], ["Ga", 0.6878, 0.8442, 0.0005], ["Ga", 0.51, 0.0199, 0.9988], ["Ga", 0.6474, 0.3112, 0.9981], ["Ga", 0.8234, 0.6595, 0.0071], ["Ga", 0.8418, 0.1741, 0.0086], ["N", 0.1662, 0.6683, 0.0096], ["N", 0.3335, 0.9954, 0.0119], ["N", 0.1549, 0.1527, 0.0098], ["N", 0.3335, 0.501, 0.0096], ["N", 0.5113, 0.845, 0.008], ["N", 0.4936, 0.3302, 0.0115], ["N", 0.6617, 0.6683, 0.0133], ["N", 0.8391, 0.0086, 0.015], ["N", 0.6747, 0.1704, 0.0144], ["N", 0.8204, 0.4877, 0.0097], ["N", 0.9931, 0.825, 0.0131], ["N", 0.0098, 0.3405, 0.0115], ["Ga", 0.1676, 0.6673, 0.046], ["Ga", 0.3331, 0.9977, 0.048], ["Ga", 0.1635, 0.1655, 0.0471], ["Ga", 0.3334, 0.5009, 0.0459], ["Ga", 0.5008, 0.8344, 0.046], ["Ga", 0.5006, 0.3349, 0.0477], ["Ga", 0.6639, 0.6664, 0.0488], ["Ga", 0.8337, 0.9992, 0.0498], ["Ga", 0.6656, 0.1666, 0.0494], ["Ga", 0.8323, 0.496, 0.0474], ["Ga", 0.0016, 0.8343, 0.0486], ["Ga", 0.0049, 0.3376, 0.0479], ["N", 0.0, 0.5, 0.0593], ["N", 0.1667, 0.8333, 0.0593], ["N", 0.0, 0.0, 0.0593], ["N", 0.1667, 0.3333, 0.0593], ["N", 0.3333, 0.6667, 0.0593], ["N", 0.3333, 0.1667, 0.0593], ["N", 0.5, 0.5, 0.0593], ["N", 0.6667, 0.8333, 0.0593], ["N", 0.5, 0.0, 0.0593], ["N", 0.6667, 0.3333, 0.0593], ["N", 0.8333, 0.6667, 0.0593], ["N", 0.8333, 0.1667, 0.0593], ["Ga", 0.0, 0.5, 0.0952], ["Ga", 0.1667, 0.8333, 0.0952], ["Ga", 0.0, 0.0, 0.0952], ["Ga", 0.1667, 0.3333, 0.0952], ["Ga", 0.3333, 0.6667, 0.0952], ["Ga", 0.3333, 0.1667, 0.0952], ["Ga", 0.5, 0.5, 0.0952], ["Ga", 0.6667, 0.8333, 0.0952], ["Ga", 0.5, 0.0, 0.0952], ["Ga", 0.6667, 0.3333, 0.0952], ["Ga", 0.8333, 0.6667, 0.0952], ["Ga", 0.8333, 0.1667, 0.0952], ["N", 0.1667, 0.6667, 0.107], ["N", 0.3333, 1.0, 0.107], ["N", 0.1667, 0.1667, 0.107], ["N", 0.3333, 0.5, 0.107], ["N", 0.5, 0.8333, 0.107], ["N", 0.5, 0.3333, 0.107], ["N", 0.6667, 0.6667, 0.107], ["N", 0.8333, 1.0, 0.107], ["N", 0.6667, 0.1667, 0.107], ["N", 0.8333, 0.5, 0.107], ["N", 0.0, 0.8333, 0.107], ["N", 1.0, 0.3333, 0.107], ["Ga", 0.1667, 0.6667, 0.1428], ["Ga", 0.3333, 1.0, 0.1428], ["Ga", 0.1667, 0.1667, 0.1428], ["Ga", 0.3333, 0.5, 0.1428], ["Ga", 0.5, 0.8333, 0.1428], ["Ga", 0.5, 0.3333, 0.1428], ["Ga", 0.6667, 0.6667, 0.1428], ["Ga", 0.8333, 1.0, 0.1428], ["Ga", 0.6667, 0.1667, 0.1428], ["Ga", 0.8333, 0.5, 0.1428], ["Ga", 0.0, 0.8333, 0.1428], ["Ga", 1.0, 0.3333, 0.1428], ["N", 0.0, 0.5, 0.1546], ["N", 0.1667, 0.8333, 0.1546], ["N", 0.0, 0.0, 0.1546], ["N", 0.1667, 0.3333, 0.1546], ["N", 0.3333, 0.6667, 0.1546], ["N", 0.3333, 0.1667, 0.1546], ["N", 0.5, 0.5, 0.1546], ["N", 0.6667, 0.8333, 0.1546], ["N", 0.5, 0.0, 0.1546], ["N", 0.6667, 0.3333, 0.1546], ["N", 0.8333, 0.6667, 0.1546], ["N", 0.8333, 0.1667, 0.1546], ["Ga", 0.0, 0.5, 0.1904], ["Ga", 0.1667, 0.8333, 0.1904], ["Ga", 0.0, 0.0, 0.1904], ["Ga", 0.1667, 0.3333, 0.1904], ["Ga", 0.3333, 0.6667, 0.1904], ["Ga", 0.3333, 0.1667, 0.1904], ["Ga", 0.5, 0.5, 0.1904], ["Ga", 0.6667, 0.8333, 0.1904], ["Ga", 0.5, 0.0, 0.1904], ["Ga", 0.6667, 0.3333, 0.1904], ["Ga", 0.8333, 0.6667, 0.1904], ["Ga", 0.8333, 0.1667, 0.1904], ["N", 0.1667, 0.6667, 0.2022], ["N", 0.3333, 1.0, 0.2022], ["N", 0.1667, 0.1667, 0.2022], ["N", 0.3333, 0.5, 0.2022], ["N", 0.5, 0.8333, 0.2022], ["N", 0.5, 0.3333, 0.2022], ["N", 0.6667, 0.6667, 0.2022], ["N", 0.8333, 1.0, 0.2022], ["N", 0.6667, 0.1667, 0.2022], ["N", 0.8333, 0.5, 0.2022], ["N", 0.0, 0.8333, 0.2022], ["N", 1.0, 0.3333, 0.2022], ["H", 0.3333, 1.0, 0.2209], ["H", 0.1667, 0.1667, 0.2209], ["H", 0.3333, 0.5, 0.2209], ["H", 0.5, 0.8333, 0.2209], ["H", 0.6667, 0.6667, 0.2209], ["H", 0.6667, 0.1667, 0.2209], ["H", 0.8333, 0.5, 0.2209], ["H", 0.0, 0.8333, 0.2209], ["H", 1.0, 0.3333, 0.2209], ["O", 0.2872, 0.0929, 0.9103], ["Ba", 0.1736, 0.7653, 0.6856], ["Ba", 0.5919, 0.7396, 0.9408], ["O", 0.7831, 0.4255, 0.7707], ["O", 0.6012, 0.912, 0.6129], ["Ti", 0.7351, 0.186, 0.8515], ["Ba", 0.7184, 0.2017, 0.7351], ["O", 0.299, 0.5375, 0.7725], ["Ba", 0.8504, 0.509, 0.8836], ["O", 0.6845, 0.6078, 0.7477], ["O", 0.4723, 0.54, 0.7029], ["O", 0.0619, 0.7745, 0.7276], ["O", 0.8642, 0.4346, 0.7106], ["Ba", 0.2661, 0.2783, 0.5777], ["O", 0.5733, 0.9378, 0.9244], ["O", 0.1564, 0.0828, 0.7777], ["O", 0.5655, 0.1696, 0.5391], ["Ba", 0.1201, 0.5471, 0.5733], ["O", 0.7242, 0.3999, 0.6636], ["O", 0.9052, 0.6917, 0.8468], ["O", 0.161, 0.3005, 0.9638], ["O", 0.6027, 0.6939, 0.8518], ["O", 0.5604, 0.5209, 0.9669], ["Ba", 0.4781, 0.6889, 0.7425], ["Ba", 0.0535, 0.0808, 0.9342], ["O", 0.0187, 0.0954, 0.6104], ["O", 0.3931, 0.9747, 0.6571], ["O", 0.8664, 0.8669, 0.9077], ["O", 0.1385, 0.0747, 0.8478], ["O", 0.0041, 0.8521, 0.6616], ["Ba", 0.0147, 0.0692, 0.6879], ["O", 0.472, 0.5554, 0.9001], ["Ba", 0.9047, 0.5878, 0.6286], ["Ba", 0.4276, 0.164, 0.8719], ["Ba", 0.7566, 0.47, 0.8216], ["O", 0.5486, 0.1627, 0.974], ["O", 0.2314, 0.353, 0.6732], ["Ba", 0.8754, 0.1099, 0.5728], ["O", 0.7745, 0.6887, 0.6014], ["Ba", 0.3046, 0.1989, 0.8129], ["Ba", 0.6209, 0.1516, 0.6333], ["O", 0.8275, 0.8814, 0.9747], ["O", 0.1167, 0.3352, 0.5496], ["O", 0.6052, 0.1776, 0.8298], ["Ba", 0.0821, 0.2693, 0.865], ["Ba", 0.4741, 0.6105, 0.8077], ["Ba", 0.2781, 0.0114, 0.7446], ["Ba", 0.1591, 0.2921, 0.7525], ["O", 0.4986, 0.458, 0.5507], ["Ba", 0.0383, 0.5612, 0.7464], ["Ti", 0.8602, 0.3811, 0.6788], ["O", 0.1654, 0.7814, 0.6069], ["O", 0.5418, 0.4276, 0.7918], ["Ba", 0.082, 0.3387, 0.6338], ["O", 0.3647, 0.6821, 0.6733], ["O", 0.2093, 0.1453, 0.717], ["O", 0.6844, 0.8918, 0.5498], ["O", 0.699, 0.8431, 0.7903], ["Ba", 0.7478, 0.2023, 0.9289], ["O", 0.7988, 0.0649, 0.8435], ["O", 0.9259, 0.5951, 0.5411], ["O", 0.0049, 0.2503, 0.9092], ["O", 0.7905, 0.8878, 0.7087], ["O", 0.2149, 0.5313, 0.7166], ["Ba", 0.7217, 0.0703, 0.7954], ["O", 0.5894, 0.4236, 0.8659], ["Ba", 0.0602, 0.8724, 0.8829], ["Ti", 0.5019, 0.5281, 0.8677], ["O", 0.1376, 0.8811, 0.9674], ["Ba", 0.3204, 0.894, 0.9352], ["Ba", 0.4262, 0.9568, 0.5729], ["O", 0.0201, 0.5064, 0.6625], ["Ba", 0.9015, 0.6501, 0.9451], ["O", 0.0788, 0.6908, 0.9127], ["Ba", 0.8817, 0.9086, 0.755], ["Ba", 0.2193, 0.0015, 0.6305], ["Ba", 0.8121, 0.8791, 0.6298], ["Ba", 0.5851, 0.9217, 0.6893], ["O", 0.886, 0.1519, 0.7594], ["O", 0.2672, 0.488, 0.6028], ["O", 0.0208, 0.0252, 0.5499], ["Ba", 0.9996, 0.8167, 0.5723], ["O", 0.5293, 0.2914, 0.7412], ["Ti", 0.3092, 0.5198, 0.6902], ["O", 0.8838, 0.3596, 0.8493], ["Ti", 0.6303, 0.4394, 0.7623], ["Ba", 0.4775, 0.3549, 0.9307], ["Ba", 0.4364, 0.2976, 0.696], ["Ba", 0.6631, 0.3746, 0.5758], ["O", 0.3537, 0.689, 0.5507], ["O", 0.6586, 0.1534, 0.8816], ["Ba", 0.3563, 0.74, 0.6292], ["O", 0.3457, 0.4271, 0.8484], ["O", 0.867, 0.3723, 0.6007], ["Ba", 0.1512, 0.4859, 0.9345], ["O", 0.4984, 0.9491, 0.7286], ["O", 0.718, 0.4159, 0.9231], ["O", 0.4611, 0.1747, 0.5993], ["O", 0.2168, 0.8765, 0.5478], ["Ba", 0.7925, 0.66, 0.7038], ["Ba", 0.6819, 0.8973, 0.8852], ["Ba", 0.8811, 0.8791, 0.8287], ["O", 0.3507, 0.6896, 0.9625], ["O", 0.8145, 0.196, 0.6756], ["O", 0.9702, 0.4777, 0.9646], ["Ba", 0.5461, 0.6785, 0.5777]]}, "structure_after_r2scan": {"lattice_angstrom": [[9.567, 5.524, 0.0], [-9.567, 5.524, 0.0], [0.0, 0.0, 54.55]], "sites_fractional": [["Ga", 0.9859, 0.5136, 0.514], ["Ga", 0.1711, 0.8378, 0.5162], ["Ga", 0.0023, 0.0015, 0.5175], ["Ga", 0.1616, 0.341, 0.5176], ["Ga", 0.3345, 0.6719, 0.518], ["Ga", 0.3305, 0.1658, 0.5091], ["Ga", 0.4968, 0.4948, 0.518], ["Ga", 0.6677, 0.842, 0.5178], ["Ga", 0.5079, 0.0178, 0.5134], ["Ga", 0.6497, 0.3093, 0.5127], ["Ga", 0.8381, 0.6542, 0.5147], ["Ga", 0.8401, 0.1698, 0.5065], ["N", 0.1649, 0.668, 0.5036], ["N", 0.3356, 0.0028, 0.5013], ["N", 0.1648, 0.1718, 0.5037], ["N", 0.3338, 0.5027, 0.5046], ["N", 0.5002, 0.8414, 0.5042], ["N", 0.497, 0.3326, 0.502], ["N", 0.6691, 0.668, 0.5063], ["N", 0.838, 0.0009, 0.5027], ["N", 0.6739, 0.1642, 0.4987], ["N", 0.8115, 0.482, 0.5004], ["N", 0.9993, 0.8323, 0.5038], ["N", 0.9997, 0.3462, 0.503], ["Ga", 0.168, 0.6676, 0.4677], ["Ga", 0.3331, 0.9987, 0.4659], ["Ga", 0.1646, 0.1675, 0.4672], ["Ga", 0.3339, 0.501, 0.4685], ["Ga", 0.4997, 0.8338, 0.4681], ["Ga", 0.5008, 0.3354, 0.4663], ["Ga", 0.6669, 0.6665, 0.4687], ["Ga", 0.8334, 0.9967, 0.4666], ["Ga", 0.6661, 0.1664, 0.4642], ["Ga", 0.831, 0.4981, 0.4658], ["Ga", 0.0003, 0.8334, 0.4678], ["Ga", 0.0029, 0.338, 0.4665], ["N", 0.0, 0.5, 0.455], ["N", 0.1667, 0.8333, 0.455], ["N", 0.0, 0.0, 0.455], ["N", 0.1667, 0.3333, 0.455], ["N", 0.3333, 0.6667, 0.455], ["N", 0.3333, 0.1667, 0.455], ["N", 0.5, 0.5, 0.455], ["N", 0.6667, 0.8333, 0.455], ["N", 0.5, 0.0, 0.455], ["N", 0.6667, 0.3333, 0.455], ["N", 0.8333, 0.6667, 0.455], ["N", 0.8333, 0.1667, 0.455], ["Ga", 0.0, 0.5, 0.4191], ["Ga", 0.1667, 0.8333, 0.4191], ["Ga", 0.0, 0.0, 0.4191], ["Ga", 0.1667, 0.3333, 0.4191], ["Ga", 0.3333, 0.6667, 0.4191], ["Ga", 0.3333, 0.1667, 0.4191], ["Ga", 0.5, 0.5, 0.4191], ["Ga", 0.6667, 0.8333, 0.4191], ["Ga", 0.5, 0.0, 0.4191], ["Ga", 0.6667, 0.3333, 0.4191], ["Ga", 0.8333, 0.6667, 0.4191], ["Ga", 0.8333, 0.1667, 0.4191], ["N", 0.1667, 0.6667, 0.4074], ["N", 0.3333, 1.0, 0.4074], ["N", 0.1667, 0.1667, 0.4074], ["N", 0.3333, 0.5, 0.4074], ["N", 0.5, 0.8333, 0.4074], ["N", 0.5, 0.3333, 0.4074], ["N", 0.6667, 0.6667, 0.4074], ["N", 0.8333, 1.0, 0.4074], ["N", 0.6667, 0.1667, 0.4074], ["N", 0.8333, 0.5, 0.4074], ["N", 0.0, 0.8333, 0.4074], ["N", 1.0, 0.3333, 0.4074], ["Ga", 0.1667, 0.6667, 0.3715], ["Ga", 0.3333, 1.0, 0.3715], ["Ga", 0.1667, 0.1667, 0.3715], ["Ga", 0.3333, 0.5, 0.3715], ["Ga", 0.5, 0.8333, 0.3715], ["Ga", 0.5, 0.3333, 0.3715], ["Ga", 0.6667, 0.6667, 0.3715], ["Ga", 0.8333, 1.0, 0.3715], ["Ga", 0.6667, 0.1667, 0.3715], ["Ga", 0.8333, 0.5, 0.3715], ["Ga", 0.0, 0.8333, 0.3715], ["Ga", 1.0, 0.3333, 0.3715], ["N", 0.0, 0.5, 0.3598], ["N", 0.1667, 0.8333, 0.3598], ["N", 0.0, 0.0, 0.3598], ["N", 0.1667, 0.3333, 0.3598], ["N", 0.3333, 0.6667, 0.3598], ["N", 0.3333, 0.1667, 0.3598], ["N", 0.5, 0.5, 0.3598], ["N", 0.6667, 0.8333, 0.3598], ["N", 0.5, 0.0, 0.3598], ["N", 0.6667, 0.3333, 0.3598], ["N", 0.8333, 0.6667, 0.3598], ["N", 0.8333, 0.1667, 0.3598], ["Ga", 0.0, 0.5, 0.3239], ["Ga", 0.1667, 0.8333, 0.3239], ["Ga", 0.0, 0.0, 0.3239], ["Ga", 0.1667, 0.3333, 0.3239], ["Ga", 0.3333, 0.6667, 0.3239], ["Ga", 0.3333, 0.1667, 0.3239], ["Ga", 0.5, 0.5, 0.3239], ["Ga", 0.6667, 0.8333, 0.3239], ["Ga", 0.5, 0.0, 0.3239], ["Ga", 0.6667, 0.3333, 0.3239], ["Ga", 0.8333, 0.6667, 0.3239], ["Ga", 0.8333, 0.1667, 0.3239], ["N", 0.1667, 0.6667, 0.3122], ["N", 0.3333, 1.0, 0.3122], ["N", 0.1667, 0.1667, 0.3122], ["N", 0.3333, 0.5, 0.3122], ["N", 0.5, 0.8333, 0.3122], ["N", 0.5, 0.3333, 0.3122], ["N", 0.6667, 0.6667, 0.3122], ["N", 0.8333, 1.0, 0.3122], ["N", 0.6667, 0.1667, 0.3122], ["N", 0.8333, 0.5, 0.3122], ["N", 0.0, 0.8333, 0.3122], ["N", 1.0, 0.3333, 0.3122], ["H", 0.3333, 1.0, 0.2935], ["H", 0.1667, 0.1667, 0.2935], ["H", 0.3333, 0.5, 0.2935], ["H", 0.5, 0.8333, 0.2935], ["H", 0.6667, 0.6667, 0.2935], ["H", 0.6667, 0.1667, 0.2935], ["H", 0.8333, 0.5, 0.2935], ["H", 0.0, 0.8333, 0.2935], ["H", 1.0, 0.3333, 0.2935], ["Ga", 0.9997, 0.498, 0.9968], ["Ga", 0.1628, 0.8318, 0.9982], ["Ga", 0.9863, 0.9779, 0.0005], ["Ga", 0.1734, 0.3256, 0.9962], ["Ga", 0.3374, 0.6676, 0.9958], ["Ga", 0.3425, 0.1578, 0.0006], ["Ga", 0.5066, 0.499, 0.9998], ["Ga", 0.6826, 0.8395, 0.0018], ["Ga", 0.5029, 0.0189, 0.0004], ["Ga", 0.647, 0.3296, 0.9978], ["Ga", 0.8162, 0.6713, 0.0003], ["Ga", 0.8413, 0.1766, 0.0073], ["N", 0.1687, 0.6656, 0.0097], ["N", 0.3294, 0.99, 0.0132], ["N", 0.1642, 0.1512, 0.0094], ["N", 0.3358, 0.4989, 0.0096], ["N", 0.5098, 0.8455, 0.0084], ["N", 0.4916, 0.3302, 0.0136], ["N", 0.6574, 0.668, 0.0146], ["N", 0.8394, 0.0096, 0.0135], ["N", 0.6745, 0.177, 0.0122], ["N", 0.8251, 0.4992, 0.0085], ["N", 0.995, 0.8213, 0.013], ["N", 0.0119, 0.3384, 0.0113], ["Ga", 0.1675, 0.6671, 0.0458], ["Ga", 0.3315, 0.9983, 0.0482], ["Ga", 0.1667, 0.165, 0.0463], ["Ga", 0.334, 0.5002, 0.0459], ["Ga", 0.5, 0.834, 0.0462], ["Ga", 0.499, 0.3335, 0.0483], ["Ga", 0.6655, 0.6657, 0.049], ["Ga", 0.8342, 0.9997, 0.0491], ["Ga", 0.6657, 0.168, 0.0484], ["Ga", 0.8324, 0.5, 0.0458], ["Ga", 0.0002, 0.8314, 0.0479], ["Ga", 0.0054, 0.3378, 0.0476], ["N", 0.0, 0.5, 0.0593], ["N", 0.1667, 0.8333, 0.0593], ["N", 0.0, 0.0, 0.0593], ["N", 0.1667, 0.3333, 0.0593], ["N", 0.3333, 0.6667, 0.0593], ["N", 0.3333, 0.1667, 0.0593], ["N", 0.5, 0.5, 0.0593], ["N", 0.6667, 0.8333, 0.0593], ["N", 0.5, 0.0, 0.0593], ["N", 0.6667, 0.3333, 0.0593], ["N", 0.8333, 0.6667, 0.0593], ["N", 0.8333, 0.1667, 0.0593], ["Ga", 0.0, 0.5, 0.0952], ["Ga", 0.1667, 0.8333, 0.0952], ["Ga", 0.0, 0.0, 0.0952], ["Ga", 0.1667, 0.3333, 0.0952], ["Ga", 0.3333, 0.6667, 0.0952], ["Ga", 0.3333, 0.1667, 0.0952], ["Ga", 0.5, 0.5, 0.0952], ["Ga", 0.6667, 0.8333, 0.0952], ["Ga", 0.5, 0.0, 0.0952], ["Ga", 0.6667, 0.3333, 0.0952], ["Ga", 0.8333, 0.6667, 0.0952], ["Ga", 0.8333, 0.1667, 0.0952], ["N", 0.1667, 0.6667, 0.107], ["N", 0.3333, 1.0, 0.107], ["N", 0.1667, 0.1667, 0.107], ["N", 0.3333, 0.5, 0.107], ["N", 0.5, 0.8333, 0.107], ["N", 0.5, 0.3333, 0.107], ["N", 0.6667, 0.6667, 0.107], ["N", 0.8333, 1.0, 0.107], ["N", 0.6667, 0.1667, 0.107], ["N", 0.8333, 0.5, 0.107], ["N", 0.0, 0.8333, 0.107], ["N", 1.0, 0.3333, 0.107], ["Ga", 0.1667, 0.6667, 0.1428], ["Ga", 0.3333, 1.0, 0.1428], ["Ga", 0.1667, 0.1667, 0.1428], ["Ga", 0.3333, 0.5, 0.1428], ["Ga", 0.5, 0.8333, 0.1428], ["Ga", 0.5, 0.3333, 0.1428], ["Ga", 0.6667, 0.6667, 0.1428], ["Ga", 0.8333, 1.0, 0.1428], ["Ga", 0.6667, 0.1667, 0.1428], ["Ga", 0.8333, 0.5, 0.1428], ["Ga", 0.0, 0.8333, 0.1428], ["Ga", 1.0, 0.3333, 0.1428], ["N", 0.0, 0.5, 0.1546], ["N", 0.1667, 0.8333, 0.1546], ["N", 0.0, 0.0, 0.1546], ["N", 0.1667, 0.3333, 0.1546], ["N", 0.3333, 0.6667, 0.1546], ["N", 0.3333, 0.1667, 0.1546], ["N", 0.5, 0.5, 0.1546], ["N", 0.6667, 0.8333, 0.1546], ["N", 0.5, 0.0, 0.1546], ["N", 0.6667, 0.3333, 0.1546], ["N", 0.8333, 0.6667, 0.1546], ["N", 0.8333, 0.1667, 0.1546], ["Ga", 0.0, 0.5, 0.1904], ["Ga", 0.1667, 0.8333, 0.1904], ["Ga", 0.0, 0.0, 0.1904], ["Ga", 0.1667, 0.3333, 0.1904], ["Ga", 0.3333, 0.6667, 0.1904], ["Ga", 0.3333, 0.1667, 0.1904], ["Ga", 0.5, 0.5, 0.1904], ["Ga", 0.6667, 0.8333, 0.1904], ["Ga", 0.5, 0.0, 0.1904], ["Ga", 0.6667, 0.3333, 0.1904], ["Ga", 0.8333, 0.6667, 0.1904], ["Ga", 0.8333, 0.1667, 0.1904], ["N", 0.1667, 0.6667, 0.2022], ["N", 0.3333, 1.0, 0.2022], ["N", 0.1667, 0.1667, 0.2022], ["N", 0.3333, 0.5, 0.2022], ["N", 0.5, 0.8333, 0.2022], ["N", 0.5, 0.3333, 0.2022], ["N", 0.6667, 0.6667, 0.2022], ["N", 0.8333, 1.0, 0.2022], ["N", 0.6667, 0.1667, 0.2022], ["N", 0.8333, 0.5, 0.2022], ["N", 0.0, 0.8333, 0.2022], ["N", 1.0, 0.3333, 0.2022], ["H", 0.3333, 1.0, 0.2209], ["H", 0.1667, 0.1667, 0.2209], ["H", 0.3333, 0.5, 0.2209], ["H", 0.5, 0.8333, 0.2209], ["H", 0.6667, 0.6667, 0.2209], ["H", 0.6667, 0.1667, 0.2209], ["H", 0.8333, 0.5, 0.2209], ["H", 0.0, 0.8333, 0.2209], ["H", 1.0, 0.3333, 0.2209], ["O", 0.3188, 0.0839, 0.9095], ["Ba", 0.1536, 0.7467, 0.686], ["Ba", 0.596, 0.7121, 0.942], ["O", 0.7675, 0.3906, 0.7712], ["O", 0.5851, 0.8917, 0.6119], ["Ti", 0.7693, 0.1803, 0.8536], ["Ba", 0.6789, 0.1639, 0.7368], ["O", 0.3079, 0.4705, 0.7782], ["Ba", 0.8684, 0.5118, 0.8835], ["O", 0.6671, 0.5749, 0.7488], ["O", 0.4521, 0.5104, 0.7042], ["O", 0.0288, 0.7419, 0.7269], ["O", 0.8113, 0.3912, 0.7105], ["Ba", 0.2494, 0.2625, 0.5788], ["O", 0.613, 0.9278, 0.9275], ["O", 0.1046, 0.0387, 0.7819], ["O", 0.5609, 0.1677, 0.5393], ["Ba", 0.1051, 0.5312, 0.5748], ["O", 0.6949, 0.3733, 0.6622], ["O", 0.9375, 0.6954, 0.8448], ["O", 0.1798, 0.295, 0.964], ["O", 0.6136, 0.6896, 0.8571], ["O", 0.6117, 0.5069, 0.9725], ["Ba", 0.4552, 0.6398, 0.7463], ["Ba", 0.0938, 0.0706, 0.9339], ["O", 0.0061, 0.0831, 0.6107], ["O", 0.3724, 0.9429, 0.6563], ["O", 0.9128, 0.8466, 0.9093], ["O", 0.1776, 0.0798, 0.8472], ["O", 0.9831, 0.825, 0.6596], ["Ba", 0.9914, 0.0348, 0.6888], ["O", 0.4834, 0.5295, 0.904], ["Ba", 0.887, 0.5725, 0.6298], ["Ba", 0.4492, 0.161, 0.868], ["Ba", 0.7769, 0.4573, 0.8221], ["O", 0.4982, 0.1645, 0.9773], ["O", 0.2064, 0.32, 0.6763], ["Ba", 0.8635, 0.1024, 0.574], ["O", 0.7621, 0.6738, 0.601], ["Ba", 0.2926, 0.2372, 0.8088], ["Ba", 0.6037, 0.1303, 0.6334], ["O", 0.8265, 0.8372, 0.9782], ["O", 0.1088, 0.3282, 0.5494], ["O", 0.6471, 0.1757, 0.8308], ["Ba", 0.1068, 0.2642, 0.8665], ["Ba", 0.4987, 0.6152, 0.8119], ["Ba", 0.2459, 0.9681, 0.7472], ["Ba", 0.1384, 0.2601, 0.7512], ["O", 0.4908, 0.4522, 0.5504], ["Ba", 0.9952, 0.5211, 0.7439], ["Ti", 0.8239, 0.3495, 0.6785], ["O", 0.1529, 0.7628, 0.6063], ["O", 0.558, 0.4206, 0.7966], ["Ba", 0.0653, 0.3192, 0.6364], ["O", 0.3296, 0.6449, 0.6749], ["O", 0.1845, 0.1027, 0.7183], ["O", 0.6759, 0.8842, 0.55], ["O", 0.6896, 0.8327, 0.7892], ["Ba", 0.7815, 0.1936, 0.9271], ["O", 0.8437, 0.0674, 0.8453], ["O", 0.926, 0.5944, 0.541], ["O", 0.0189, 0.2257, 0.9099], ["O", 0.7616, 0.8556, 0.7078], ["O", 0.1978, 0.492, 0.7207], ["Ba", 0.7558, 0.0736, 0.7969], ["O", 0.6109, 0.4212, 0.8666], ["Ba", 0.1015, 0.8645, 0.881], ["Ti", 0.5167, 0.5189, 0.8709], ["O", 0.157, 0.8765, 0.9665], ["Ba", 0.3464, 0.8864, 0.9345], ["Ba", 0.4156, 0.9451, 0.5733], ["O", 0.9892, 0.4798, 0.6643], ["Ba", 0.9283, 0.6513, 0.9432], ["O", 0.1137, 0.6834, 0.9125], ["Ba", 0.86, 0.8784, 0.754], ["Ba", 0.205, 0.9834, 0.6304], ["Ba", 0.7986, 0.8651, 0.6299], ["Ba", 0.5534, 0.8867, 0.6904], ["O", 0.8735, 0.1366, 0.7559], ["O", 0.2464, 0.4675, 0.604], ["O", 0.0104, 0.0179, 0.5503], ["Ba", 0.9906, 0.8071, 0.5727], ["O", 0.4925, 0.2581, 0.7472], ["Ti", 0.2861, 0.4875, 0.6927], ["O", 0.9144, 0.3576, 0.8534], ["Ti", 0.6159, 0.4123, 0.7653], ["Ba", 0.5054, 0.3338, 0.9327], ["Ba", 0.4155, 0.2646, 0.6999], ["Ba", 0.6463, 0.363, 0.5774], ["O", 0.3408, 0.6829, 0.551], ["O", 0.6782, 0.1342, 0.8823], ["Ba", 0.3416, 0.7206, 0.6302], ["O", 0.3636, 0.4258, 0.8508], ["O", 0.847, 0.3492, 0.5996], ["Ba", 0.1662, 0.4753, 0.9342], ["O", 0.4517, 0.925, 0.7271], ["O", 0.7442, 0.4054, 0.9233], ["O", 0.4384, 0.1568, 0.5992], ["O", 0.212, 0.8853, 0.5476], ["Ba", 0.7582, 0.626, 0.7036], ["Ba", 0.7355, 0.898, 0.8869], ["Ba", 0.947, 0.8971, 0.8243], ["O", 0.3638, 0.677, 0.963], ["O", 0.7825, 0.1677, 0.6732], ["O", 0.9863, 0.4697, 0.9643], ["Ba", 0.5366, 0.6704, 0.5779]]}, "definitions": "The barrier for holes is the channel's valence edge less the insulator's, and that for electrons is the insulator's conduction edge less the channel's. By our own rule, the glass's valence edge passes over one filled level for every 20 anions, which in oxides usually puts it 0.2 to 0.7 eV under the highest, and with nitrogen can put it further. Its conduction edge passes over up to as many empty levels that are spread over fewer than ten atoms.", "run_times": ["r²SCAN and HSE06 on the channel's crystal (4 atoms): 11 s on 16 vCPUs (Intel Xeon).", "melt, quench and vibrations of the glass with PET-MAD, 6 runs (90 atoms): 730 to 1,107 s each on 4 vCPUs (AMD EPYC, Intel Xeon).", "r²SCAN relaxation of the glass in the DFT code, 6 runs (90 atoms): 217 to 2,051 s each on 16 vCPUs (Intel Xeon).", "levels of the glass in the DFT code, once with HSE06 and twice with dielectric-dependent PBE0, 6 runs (90 atoms): 488 to 1,690 s each on 16 vCPUs (Intel Xeon).", "melt and quench of the insulator on the channel with PET-MAD, 10 runs (274 atoms): 467 to 1,248 s each on 16 vCPUs (AMD EPYC, Intel Xeon).", "r²SCAN relaxation of the stack in the DFT code, 10 runs (364 atoms): 700 to 2,162 s each on 16 vCPUs (Intel Xeon)."]}